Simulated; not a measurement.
{"formula": "Na2NpSnSe4", "space_group": "P2/m", "property": "relaxed structure and formation energy", "method": {"name": "r²SCAN+rVV10", "program": "dft", "known_error": "On compounds of Pa to Cm in our tests, with or without rVV10, it missed over 50 measured formation enthalpies by 0.07 to 0.08 eV per atom and 147 volumes by 2.2% on average. Its competing phases and elements may have used any of our builds."}, "notes": ["A learned potential took the relaxation's first steps, and DFT finished it. No distortion of lower symmetry was looked for, except any that an order of spins or orbitals brings, so the crystal may be unstable against one.", "The values with spin–orbit coupling rest on a further run, with no atom moved and the spins started along c. All the others leave it out. With Pa to Cm we haven't tested the coupling's effect on the formation energy against measurement, and it can differ much between functionals and between programs.", "In our tests the cohesive energies of Th to Cm missed by up to 1 eV per atom.", "A label such as Na1 counts that element's sites, in the structure's order.", "The formation energy is relative to bcc Na, α-Np, grey Sn and trigonal Se.", "Our list of phases has no other structure of this formula, so none was compared.", "A partly filled 5f shell has several states in r²SCAN, and a calculation can end in one that is up to 0.1 eV per atom above the lowest, with another gap and another ranking of the magnetic orders.", "The moments on neptunium are the spins alone, without the orbital moment, which opposes the spin and is usually as large or larger. The real moments on neptunium, and their order, may be quite different, or they may vanish.", "Neptunium has no stable isotope, so this crystal is radioactive.", "r²SCAN+rVV10 can choose the wrong magnetic order, or give one to a crystal that really has none."], "values": {"formation_energy_eV_per_atom": -1.271, "energy_above_hull_meV_per_atom": 21, "cohesive_energy_eV_per_atom": 3.95, "band_gap_eV": 0.3, "gap_is_direct": false, "least_direct_gap_eV": 0.52, "density_g_per_cm3": 5.7, "volume_Å3_per_atom": 26.13, "magnetic_order": "antiferromagnetic", "kind_of_order_is_decided_in_this_method": true, "net_moment_μB_per_formula_unit": 0.0, "formation_energy_with_spin_orbit_eV_per_atom": -1.261, "band_gap_with_spin_orbit_eV": 0.28, "dimensions_of_bonding": 3, "is_polar": false, "nearest_neighbours_Å": {"Np–Se": 2.79, "Sn–Se": 2.95, "Na–Se": 2.98}, "neighbours": {"Na1": "6 Se (2 at 2.98 and 4 at 2.99 Å) [NaSe₆ octahedron, angles 86 to 94°]", "Na2": "6 Se (4 at 3.07 and 2 at 3.13 Å) [NaSe₆ octahedron, angles 86 to 94°]", "Np": "6 Se (2 at 2.79 and 4 at 2.88 Å) [NpSe₆ octahedron, angles 87 to 93°]", "Sn": "6 Se (2 at 2.95 and 4 at 2.96 Å) [SnSe₆ octahedron, angles 83 to 97°]", "Se1": "2 Np at 2.88 Å, 1 Sn at 2.95 Å and 3 Na (1 at 2.98 and 2 at 3.07 Å)", "Se2": "1 Np at 2.79 Å, 2 Sn at 2.96 Å and 3 Na (2 at 2.99 and 1 at 3.13 Å)"}, "lowest_mixture_of_other_formulas": [{"formula": "Na2NpSe3", "space_group": "C2/m", "share_of_atoms": 0.75, "formation_energy_eV_per_atom": -1.562, "structure_is_from": "Alexandria"}, {"formula": "SnSe", "space_group": "Pnma", "share_of_atoms": 0.25, "formation_energy_eV_per_atom": -0.478, "structure_is_from": "the Materials Project"}], "energy_above_that_mixture_meV_per_atom": 21}, "structure": {"cell": {"a": 7.14, "b": 4.188, "c": 7.402, "beta": 109.19}, "sites": [["Na", "1a", 0, 0, 0], ["Na", "1f", 0, 0.5, 0.5], ["Np", "1e", 0.5, 0.5, 0], ["Sn", "1g", 0.5, 0, 0.5], ["Se", "2m", 0.2674, 0, 0.7645], ["Se", "2n", 0.2672, 0.5, 0.2385]], "relaxed_in": "r²SCAN+rVV10", "before_relaxation": {"source": "a calculated one from the Alexandria database", "space_group": "P2/m", "cell": {"a": 7.274, "b": 4.218, "c": 7.454, "beta": 109.14}, "sites": [["Na", "1a", 0, 0, 0], ["Na", "1f", 0, 0.5, 0.5], ["Np", "1e", 0.5, 0.5, 0], ["Sn", "1g", 0.5, 0, 0.5], ["Se", "2m", 0.2723, 0, 0.7675], ["Se", "2n", 0.2701, 0.5, 0.2383]]}}, "notes_on_the_results": {"notes": ["The hull is built from a list of measured and predicted phases of these elements, in the same method. Most of those were relaxed by a learned potential and then loosely by DFT, which in a few left the potential's cell as it was. Where a further search of such a phase's structure and magnetic order ended lower and lowers the hull, that result counts.", "Through its 6 Se, Na1 shares edges with 6 Na, 4 Np and 2 Sn, and corners with 6 Sn. Through its 6 Se, Na2 shares edges with 6 Na, 2 Np and 4 Sn, and corners with 6 Np. Through its 6 Se, Np shares edges with 6 Na, 2 Np and 4 Sn, and corners with 6 Na. Through its 6 Se, Sn shares edges with 6 Na, 4 Np and 2 Sn, and corners with 6 Na.", "Its gap is called direct or indirect in the zone of the magnetic cell, which is twice as large as the crystal's primitive cell and folds its bands. r²SCAN puts the filled 5f levels of neptunium too high and the empty ones too low, so the real gap may be much wider than r²SCAN's.", "Spin–orbit coupling changes the gap by at most a third, and on average narrows the direct gaps by under a third of the least one, so the bands are taken not to be inverted by it."]}, "run_times": {"relaxation_and_ground_state": ["The learned potential PET-OMat, first guess at the structure, which DFT may not use (8 atoms): 10 s on 4 vCPUs (Intel Xeon).", "r²SCAN+rVV10 single point, 8 runs (8 atoms, spin-polarised): from 90 s (54 k-points, light settings) to 3.4 min (72 k-points, light settings) on 4 vCPUs (Intel Xeon), summing to 19 min.", "r²SCAN+rVV10 single point, 11 runs (spin-polarised): from 38 s (16 atoms, 36 k-points, light settings) to 2.2 min (16 atoms, 100 k-points) on 16 vCPUs, summing to 14 min.", "r²SCAN+rVV10 relaxation (8 atoms, 100 k-points, spin-polarised, 6 steps): 3.4 min on 16 vCPUs (Intel Xeon).", "r²SCAN+rVV10 single point with band energies, 5 runs (16 atoms, spin-polarised): from 73 s (100 k-points, bands at 15 k-points) to 3.0 min (100 k-points, bands at 122 k-points) on 16 vCPUs (Intel Xeon), summing to 8.8 min.", "r²SCAN+rVV10+SOC single point with band energies, 2 runs (16 atoms, 30 k-points): 12 min (bands at 16 k-points) and 72 min (with a search for the band edges over many further k-points) on 16 vCPUs (Intel Xeon).", "Together these used 31 vCPU-hours."]}}